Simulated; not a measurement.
{"fragment": "SiH4", "formula": "SiH4", "covered_by": "F*, 30 in the cell, or 19.6 a nm²", "face": "TaSi₂(10-12)", "about": "Part of a network of reactions for the thermal atomic layer deposition of TaSi2 on itself. The slab was cut from the crystal at rev-vdW-DF2's lattice (a = 4.800, c = 6.586 Å), and is 7.6 Å thick, with its lowest 52% of atoms held and Si outermost. In rev-vdW-DF2 it had the lowest surface energy of 24 endings of 6 low-index faces that aren't polar, each in its smallest cell, at chemical potentials midway between those of the film's equilibria with its two neighbouring solids. In rev-vdW-DF2's tests of this slab with Cl, CO and an adatom, a finer k-mesh than the energies' moved an energy of adsorption by up to 0.009 eV (0.6%), a wider cell (where the site was the same) by 0.01 eV (0.7%), and more held layers by 0.06 eV (3.8%), where the percentages are of those energies' mean size.", "method": "Plane-wave PAW DFT in our DFT code. rev-vdW-DF2 made the structures and vibrations, from starts that learned potentials proposed, and r²SCAN+rVV10, optB88-vdW and RPBE are single points on those structures. optB88-vdW is close kin to rev-vdW-DF2, so their agreement shows little. RPBE has no dispersion, so it binds large fragments too weakly, to the slab and to each other. A star marks what is adsorbed. Energies are electronic, with no zero-point energy unless they say so. PET-MAD ran with D3 dispersion. The slab is Ta27Si60, with its lowest 45 atoms held, in a cell of 1.53 nm² by 27.5 Å, with a dipole correction. Its k-mesh is 2×2 shifted for structures and 3×3 shifted for energies, which are extrapolated from a Gaussian smearing of 0.2 eV. Each energy had a search for lower electronic states. rev-vdW-DF2's also tested for a magnet, and the other methods have spin only where it found one. In a bond or a structure the slab's atoms are marked (s) and the layer's (l), and z is from the slab's highest atom under the layer alone. Atoms count as bonded within 1.22 times the sum of their covalent radii plus 0.1 Å, and hollows of different stacking aren't told apart. The layer's copies are spectators, and whatever the equation names is added to them. Every structure has that same count, which stay whole on the slab but are arranged anew, and its energy is taken against the layer alone, as its own search arranged it, which needn't be the lowest way. What is added can squeeze the spectators into the rest of a small cell, which can cost more than on a wide face at this coverage. Only a metal atom that is added, bare or in a complex, may bond to spectators, and not if one of its ligands is their like. Any other bond to one counts as another species, and so as another step. Whether such a layer would form, or last at a process's temperature, isn't tested here.", "the_layer_alone_in_rev-vdW-DF2": {"copies_by_their_bonds": {"F to 1 Si": 17, "F to 1 Si and 1 Ta": 13}, "it_rebuilds_the_face": "It moves atoms of the slab by up to about 1.5 Å."}, "known_errors": ["Against 9 binding energies of H, O and small molecules on Ru, Rh and Ir, derived from measurements, the mean absolute error was 0.33 eV (29% of the mean size) in rev-vdW-DF2, 0.49 (43%) in r²SCAN+rVV10, 0.33 (29%) in optB88-vdW and 0.29 (25%) in RPBE. In rev-vdW-DF2, all of them were too strong. RPBE's error is mostly that of NH₃ and two alkanes, which it binds too weakly or not at all. In rev-vdW-DF2, 7 differences between them of over 0.2 eV (0.61 on average) were 25% off, and 100% had the right sign. So rev-vdW-DF2 missed our pass mark (0.2 eV and 25%, with differences under 50% off and 85% right in sign). Trends between faces are barely tested. No measured case had a halogen, a precursor or a large ligand, or was on Mo or a compound.", "That check is of clean faces. Among spectators only two values were checked, water's binding among O on Ru and CO's barrier to burning among O on Rh (with 0.44 of a layer, against the measured 0.5), and the mean absolute error was 0.18 eV (20% of the mean size) in rev-vdW-DF2, 0.33 (37%) in r²SCAN+rVV10, 0.18 (21%) in optB88-vdW and 0.27 (30%) in RPBE. These are too few for a pass.", "A lower arrangement may exist. A fragment that is no step's reactant has seldom had such a start.", "Of 161 random states and tops on covered faces, a search twice as long from another seed found one lower by over 0.1 eV for 29 (18%), by 1.12 eV at most, and only a higher one for 25. It found one for 1 of the 2 that had none.", "In 14 random cases with no spin in the narrower cells, VASP's r²SCAN+rVV10 gave the saddles' heights over their two ends within 0.008 eV of this program's on average (1.0% of their mean size), and 0.04 eV at worst."], "search": "The learned potential PET-MAD relaxed 112 starts, and then 96 changes to the lowest. The starts brought the free molecule down onto the layer or into a hole in it, or took its poses from the clean face, so a lower form may lie behind a barrier. One more had DFT's state on the clean face, held while the spectators settled. Some were set aside, as one of the slab's atoms left its site (56 starts); it broke up (5 starts); a spectator rose out of contact with the slab (2 starts); it bonded to a spectator (1 start). Another learned potential relaxed the lowest again. DFT relaxed 5 of the proposed structures.", "run_times": ["a search for a fragment's layers with the learned potential PET-MAD (123 atoms): 4,101 s on 16 vCPUs (AMD EPYC).", "anneals by molecular dynamics, and relaxations with a learned potential, and not DFT (117 atoms): 103 s on one shared H100.", "relaxations with a learned potential, and not DFT, 2 runs (117 to 122 atoms): 3 to 5 s each on one shared H100.", "rev-vdW-DF2 relaxation of a slab in our DFT code, 9 runs (117 to 122 atoms): 103 to 813 s each on 16 vCPUs (AMD EPYC, Intel Xeon).", "rev-vdW-DF2 single point on a slab in our DFT code, with a search for lower electronic states, 3 runs (117 atoms): 47 to 421 s each on 16 vCPUs (AMD EPYC).", "a search for a fragment's poses with the learned potential PET-MAD (92 atoms): 251 s on 16 vCPUs (AMD EPYC).", "a search for a fragment's poses among spectators with the learned potential PET-MAD (122 atoms): 1,259 s on 16 vCPUs (AMD EPYC).", "a search for spectators' places around a held fragment with the learned potential PET-MAD (122 atoms): 608 s on 16 vCPUs (Intel Xeon).", "r²SCAN+rVV10 single point on a slab in our DFT code, with a search for lower electronic states (117 atoms): 708 s on 16 vCPUs (Intel Xeon).", "optB88-vdW single point on a slab in our DFT code, with a search for lower electronic states (117 atoms): 387 s on 16 vCPUs (Intel Xeon).", "RPBE single point on a slab in our DFT code, with a search for lower electronic states (117 atoms): 99 s on 16 vCPUs (AMD EPYC)."]}